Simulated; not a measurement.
{"formula": "MgGeP2", "space_group": "I-42d", "property": "point defect", "of": {"defect": "Mg on Ge's site"}, "method": {"name": "HSE06 supercell at one k-point, with the atoms held where r²SCAN left them after a search in PBEsol, and corrected for its size", "program": "VASP 6.6.1, with our DFT code for the band gap and the permittivities, and pydefect 0.10.1 for the correction", "known_error": "This sort of defect wasn't checked systematically, but donors' levels deeper than 0.1 eV were 0.3 eV from measured ones on average, and anion vacancies' 0.5 eV; it binds localised holes less deeply than our study in r²SCAN, by up to 2 eV in the widest gaps."}, "notes": ["Charges from +2 to −2 were calculated, in a supercell of 48 atoms whose images lie 10.5 Å apart. There, at one mean-value k-point, away from Γ, VASP relaxed 17 defect structures with PBEsol, and then, with r²SCAN, the best at each charge that the defect held. A relaxation stops, often at its first step in the second functional, once it is predicted to gain under 4 meV more in the first or 8 meV in the second, and that gain is counted. One that runs out of steps may have up to 50 meV left. The size correction (after Kumagai and Oba) uses a static permittivity of 10.4 to 11.0 by axis.", "Only the nearest neighbours are listed, so longer bonds may be left out.", "The remaining notes are on the crystal's structure and ground state.", "The gap in r²SCAN is typically 20 to 30% too narrow, by our tests."], "caution": "Some of these results are doubtful; see the notes after them.", "structure": {"cell": {"a": 5.765, "c": 10.616}, "sites": [["Mg", "4a", 0, 0, 0], ["Ge", "4b", 0, 0, 0.5], ["P", "8d", 0.2804, 0.25, 0.125]], "relaxed_in": "r²SCAN", "starting_structure": "a calculated one from the Materials Project"}, "values": {"host_band_gap_eV": 2.11, "stable_charges": [0, -1, -2], "further_charges_may_be_stable": true, "transition_levels": [{"charges": "0/-1", "above_valence_band_eV": null, "below_conduction_band_eV": null}, {"charges": "-1/-2", "above_valence_band_eV": 0.61, "below_conduction_band_eV": 1.5}]}, "ground_state": {"method": "r²SCAN", "program": "our DFT code", "energy_above_hull_meV_per_atom": 4, "magnetic_order": "none"}, "notes_on_the_results": {"notes": ["VASP then ran HSE06 on three of the defect's structures and on the perfect cell, with the atoms held. Those are the states that were stable in r²SCAN or might become so, and the hybrid hasn't tested any other charge. The valence-band top is the perfect cell's highest level, moved by r²SCAN's step from its k-point to the true top, and the gap of 2.1 eV is HSE06's by our DFT code.", "As the Fermi level rises through the gap, the defect's charge goes from 0 to −1, then −2. (0/−1) isn't settled: at a charge of 0, a further hole may well be held like the one before it, but this method can't show by how much. (−1/−2) lies 0.61 eV above the valence-band top and 1.50 eV below the conduction-band bottom. It isn't known whether the defect can turn positive.", "Counting from the valence-band top, the study from r²SCAN's energies, in the same gap, has (0/−1) not settled; (−1/−2) at 0.73 eV. That study's energy at a charge of −1 isn't plain r²SCAN's, whose self-interaction tends to spread a carrier. The trapped hole's energy is taken from its orbital, as calculated in the same structure without that carrier.", "At a charge of −2, it has 4 P at 2.47 Å, where Ge had 4 P at 2.33 Å. At a charge of −1, with one unpaired electron and 52% of the atoms' spin on two P, it has 4 P at 2.45 to 2.60 Å, where Ge had 4 P at 2.33 Å.", "With self-interaction taken out, the study in r²SCAN traps a hole 0.73 eV from the valence-band top, at a charge of −1. Methods can differ by half an eV or more on such a carrier, even on one structure.", "These further numbers aren't settled. Another state at a charge of −1 isn't counted, since a carrier has a wide orbital, which in so small a cell gains too much by exchange with itself. If it is counted, then by HSE06's own states, at −1 and −2, (−1/−2) lies 0.71 eV above the valence-band top. The energy of so spread a hole depends on the cell. At its one k-point, the perfect crystal's highest filled level lies 0.32 eV below the valence-band top, and the hole gains up to 0.12 eV by exchange with itself."]}, "run_times": {"this_property": ["Our DFT code, r²SCAN single point (8 atoms, 75 k-points): 6 s on 4 vCPUs (AMD EPYC).", "Our DFT code, HSE06 single point with band energies (8 atoms, 75 k-points, bands at 2 k-points): 31 s on 16 vCPUs (AMD EPYC).", "Our DFT code, r²SCAN single point with band energies (8 atoms, 5×5×5 k-mesh, bands at 4 k-points): 6 s on 4 vCPUs (AMD EPYC).", "Our DFT code, r²SCAN DFPT Γ-point phonons, permittivity and Born charges with their ground state (8 atoms, 5×5×5 k-mesh, further k-points of its own for the field's response): 55 s on 4 vCPUs (AMD EPYC 9R45).", "pydefect, finite-size charge corrections, 22 runs: 2 to 3 s each on 4 vCPUs, summing to 48 s.", "Its runs, timed or not, include those on the perfect crystal, and the semilocal search for the defect's structures."]}}